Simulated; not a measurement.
{"formula": "Bi2ZnCrO6", "space_group": "P1", "property": "band gap and magnetic moments under pressure", "method": {"name": "r²SCAN+U (U = 1 eV on Cr), from cells of slightly less and more volume with the shape and atoms relaxed, at 0 K", "program": "dft", "known_error": "In our tests of r²SCAN on nine mostly stiff crystals without moments, the gap's dE/d ln V was on average 1.0 eV from the measured one and its dE/dP 7 meV per GPa, though a soft crystal's error per GPa can be many times that, and those tests say nothing of a magnet's slopes."}, "notes": ["The slopes leave out spin–orbit coupling, which can change them.", "The remaining notes are on the crystal's structure and ground state.", "r²SCAN+U can choose the wrong magnetic order, or give one to a crystal that really has none.", "With a U, an order of the d orbitals can distort a crystal far more than it really does."], "caution": "Some of these results are doubtful; see the notes after them.", "values": {"gap_slope_with_pressure_meV_per_GPa": -43.3, "gap_slope_with_log_volume_eV": 2.67, "least_direct_gap_slope_with_log_volume_eV": null, "log_moment_slope_with_log_volume": 0.08, "hydrostatic_bulk_modulus_GPa": 61.5}, "structure": {"cell": {"a": 5.391, "b": 5.468, "c": 5.691, "alpha": 117.17, "beta": 117.55, "gamma": 90.11}, "sites": [["Bi", "1a", 0, 0, 0], ["Bi", "1a", 0.4728, 0.501, 0.971], ["Zn", "1a", 0.723, 0.1921, 0.4595], ["Cr", "1a", 0.1701, 0.6426, 0.3863], ["O", "1a", 0.3279, 0.8287, 0.7936], ["O", "1a", 0.3781, 0.3447, 0.389], ["O", "1a", 0.4111, 0.8259, 0.3299], ["O", "1a", 0.8534, 0.3712, 0.2764], ["O", "1a", 0.8893, 0.8638, 0.2877], ["O", "1a", 0.9951, 0.3651, 0.8997]], "relaxed_in": "r²SCAN+U (U = 1 eV on Cr)", "starting_structure": "a calculated one from the Alexandria database"}, "ground_state": {"method": "r²SCAN+U", "program": "dft", "energy_above_hull_meV_per_atom": 86, "band_gap_eV": 0.61, "band_gap_with_spin_orbit_eV": 0.58, "magnetic_order": "ferromagnetic"}, "notes_on_the_results": {"notes": ["With 2% less and more volume (steps of 0.02 in ln V), and the shape and atoms relaxed, in the same magnetic order, the pressure changes by +1.20 and −1.26 GPa, which is a bulk modulus of 61.5 GPa. Each 1% of volume changes a by 0.04%, b by 0.05% and c by 0.25%, and the angles too.", "The r²SCAN+U gap changes by −52 meV when squeezed and by +55 meV when stretched, so dE/d ln V is 2.67 eV and dE/dP is −43.3 meV per GPa.", "The least direct gap changes by −28 meV when squeezed and by +11 meV when stretched. Those make no single slope. The squeezed side alone gives a dE/d ln V of 1.41 eV and the stretched side 0.55, and neither counts as a result.", "The integral of the spin density's size, which is 0.25 μB per atom, changes by −0.19% when squeezed and by +0.14% when stretched, so d ln m/d ln V is 0.08. The net moment doesn't change.", "The remaining notes are on the crystal's structure and ground state.", "The crystal's relaxation began in space group R3 with 10 atoms in the primitive cell, and didn't keep that symmetry.", "In our tests on oxides of tetravalent or pentavalent Cr, so narrow a gap in r²SCAN with a U was typically a quarter of HSE06's. So it may be several times too narrow, though the only one that we could set against measurement was too wide."]}, "run_times": {"this_property": ["r²SCAN+U relaxation in a fixed cell, 11 runs (20 atoms, 150 k-points, spin-polarised): from 2.3 min (6 steps) to 7.4 min (5 steps) on 16 vCPUs, summing to 49 min.", "r²SCAN+U single point, 3 runs (10 atoms, 7×7×7 k-mesh, spin-polarised): 35 to 38 s each on 16 vCPUs (Intel Xeon), summing to 1.8 min.", "r²SCAN+U single point with band energies, 3 runs (10 atoms, 7×7×7 k-mesh, bands at 146 k-points, spin-polarised): 40 to 48 s each on 16 vCPUs (Intel Xeon), summing to 2.3 min.", "Together these used 14 vCPU-hours."]}}